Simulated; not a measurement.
{"formula": "La5Ti4O15", "space_group": "P2_1/c", "property": "a calculation that gave no result", "of": {"calculation": "a core-hole calculation", "settings": {"element": "La"}}, "method": {"name": "a core-hole calculation in r²SCAN, for the crystal as relaxed in r²SCAN+U (U = 1.4 eV on Ti)", "program": "VASP 6.6.1"}, "notes": ["The remaining notes are on the crystal's structure and ground state.", "A real form can lie above another if it is made at high pressure or temperature. DFT can also misrank two forms, as r²SCAN puts rutile above anatase, and hcp Co above bcc.", "r²SCAN+U can choose the wrong magnetic order, or give one to a crystal that really has none.", "A U can give moments to a compound with one d electron that really has none, as it does the metal SrVO₃, and VO₂, whose ions really pair."], "structure": {"cell": {"a": 9.61, "b": 5.522, "c": 22.304, "beta": 90.04}, "sites": [["La", "4e", 0.071, 0.2466, 0.2897], ["La", "4e", 0.0865, 0.2469, 0.6089], ["La", "4e", 0.2501, 0.7402, 0.4975], ["La", "4e", 0.4045, 0.2453, 0.7172], ["La", "4e", 0.4182, 0.2458, 0.3918], ["Ti", "4e", 0.0825, 0.249, 0.4485], ["Ti", "4e", 0.2504, 0.7457, 0.342], ["Ti", "4e", 0.2532, 0.7461, 0.6581], ["Ti", "4e", 0.4177, 0.2484, 0.051], ["O", "2a", 0, 0, 0], ["O", "2b", 0.5, 0, 0], ["O", "2c", 0, 0, 0.5], ["O", "2d", 0.5, 0, 0.5], ["O", "4e", 0.0774, 0.7073, 0.8025], ["O", "4e", 0.0855, 0.7188, 0.1024], ["O", "4e", 0.1429, 0.5432, 0.4032], ["O", "4e", 0.1571, 0.0066, 0.197], ["O", "4e", 0.1785, 0.0094, 0.6994], ["O", "4e", 0.1828, 0.032, 0.3958], ["O", "4e", 0.2508, 0.2492, 0.4994], ["O", "4e", 0.3005, 0.0503, 0.8063], ["O", "4e", 0.3171, 0.5173, 0.5933], ["O", "4e", 0.3522, 0.0102, 0.6069], ["O", "4e", 0.369, 0.5329, 0.805], ["O", "4e", 0.4036, 0.7052, 0.4035], ["O", "4e", 0.4259, 0.6922, 0.696]], "relaxed_in": "r²SCAN+U (U = 1.4 eV on Ti)", "starting_structure": "a measured one from the Crystallography Open Database"}, "ground_state": {"method": "r²SCAN+U", "program": "our DFT code", "energy_above_hull_meV_per_atom": 43, "magnetic_order": "ferromagnetic", "kind_of_order_is_decided_in_this_method": false}, "notes_on_the_results": {"notes": ["It was stopped before it finished.", "The remaining notes are on the crystal's structure and ground state.", "The crystal's relaxation began in space group P-3c1 with 48 atoms in the primitive cell, and didn't keep that symmetry.", "Another structure of this formula, one built by analogy with a form of BaLa₄Ti₄O₁₅, in space group P2_1/c too but with its atoms arranged differently, lies 37 meV per atom below the crystal."]}, "run_times": {"this_calculation": ["VASP, r²SCAN ground state with its core levels, unfinished (96 atoms, 150 k-points, spin-polarised): 16 h on 32 vCPUs (AMD EPYC)."]}}